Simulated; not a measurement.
{"formula": "SrCa14La", "space_group": "P4/mmm", "property": "Bader charges", "method": {"name": "r²SCAN, with Bader's analysis of the density", "program": "our DFT code", "known_error": "In our tests on over 100 crystals, our DFT code's and VASP's mean charges of an element differed by 0.01 e in the median, and by about 0.3 e at most, in perchlorates, where our DFT code's match a calculation with all the electrons."}, "notes": ["Sites are numbered by element in the order of the structure's list, and are given only where an element's atoms differ by 0.05 e or more.", "A range is over the atoms of one site, which the magnetic order or its distortion makes unlike.", "A Bader charge is not an oxidation state: in a salt it's usually smaller, and in an alloy it also counts how the atoms share the space.", "Our own script averages the atoms' charges, and gives any maximum of the density on a bond between two like atoms of a non-metal or metalloid to those atoms.", "Electrons between the atoms, as in an electride, count as an atom's unless the density has a maximum there.", "The remaining notes are on the crystal's structure and ground state.", "r²SCAN can give a metal moments that are too large, or that the real one lacks, and can choose the wrong order."], "caution": "The crystal's structure or ground state is in some doubt; see the notes after the results.", "values": {"mean_charges_e": {"Sr": 0.83, "Ca": 0.21, "La": -3.8}, "charges_of_unlike_sites_e": {"Ca1": {"from": 0.11, "to": 0.32}, "Ca2": 0.46, "Ca3": {"from": -1.04, "to": -0.7}, "Ca4": {"from": 0.61, "to": 0.68}, "Ca5": 0.33}, "mean_basin_volumes_Å3": {"Sr": 32.8, "Ca": 39.4, "La": 117.2}}, "structure": {"cell": {"a": 7.893, "c": 11.253}, "sites": [["Sr", "1a", 0, 0, 0], ["Ca", "1b", 0, 0, 0.5], ["Ca", "1d", 0.5, 0.5, 0.5], ["Ca", "2e", 0, 0.5, 0.5], ["Ca", "2f", 0, 0.5, 0], ["Ca", "8r", 0.2546, 0.2546, 0.2515], ["La", "1c", 0.5, 0.5, 0]], "relaxed_in": "r²SCAN", "starting_structure": "a calculated one from the Alexandria database"}, "ground_state": {"method": "r²SCAN", "program": "our DFT code", "energy_above_hull_meV_per_atom": 21, "magnetic_order": "antiferromagnetic", "kind_of_order_is_decided_in_this_method": false}, "notes_on_the_results": {"notes": ["The remaining notes are on the crystal's structure and ground state.", "The magnetic order is undecided, since the orders that were compared may have ended in different structures or states.", "In its magnetic order, a distortion shifts atoms by up to 0.06 Å, which is averaged out in the structure that is given."]}, "run_times": {"this_property": ["Our DFT code, r²SCAN single point with Bader charges (64 atoms, 128 k-points, spin-polarised): 60 min on 32 vCPUs (AMD EPYC)."]}}